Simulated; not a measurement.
{"formula": "LiMgBeH5", "space_group": "C2/c", "property": "relaxed structure and formation energy", "method": {"name": "r²SCAN", "program": "dft", "known_error": "On compounds other than oxides and halides in our tests, it missed measured formation enthalpies by 0.06 eV per atom and volumes by 1.6% on average. Its competing phases and elements may have used any of our builds. Put on one zero, their energies agreed within 0.13 meV per atom in nine of ten, but about one magnetic run in fifty ended in another state."}, "notes": ["A learned potential took the relaxation's first steps, and DFT finished it. No distortion of lower symmetry was looked for, except any that an order of spins or orbitals brings, so the crystal may be unstable against one.", "The hull is built from a list of measured and predicted phases of these elements, in the same method. Most of those were relaxed by a learned potential and then loosely by DFT, which in a few left the potential's cell as it was.", "The formation energy leaves out zero-point energy, which matters with so much hydrogen.", "A label such as H1 counts that element's sites, in the structure's order.", "The formation energy is relative to bcc Li, hcp Mg, hcp Be and H₂ molecules.", "Our list of phases has no other structure of this formula, so none was compared.", "The gap in r²SCAN is typically 20 to 30% too narrow, by our tests."], "structure": {"cell": {"a": 6.361, "b": 7.64, "c": 6.585, "beta": 114.79}, "sites": [["Li", "4e", 0, 0.3359, 0.25], ["Mg", "4a", 0, 0, 0], ["Be", "4e", 0, 0.6661, 0.25], ["H", "4e", 0, 0.1014, 0.25], ["H", "8f", 0.102, 0.2303, 0.6318], ["H", "8f", 0.1683, 0.4524, 0.9032]], "relaxed_in": "r²SCAN", "before_relaxation": {"source": "a calculated one from the Alexandria database", "space_group": "C2/c", "cell": {"a": 6.282, "b": 7.64, "c": 6.557, "beta": 114.34}, "sites": [["Li", "4e", 0, 0.3384, 0.25], ["Mg", "4a", 0, 0, 0], ["Be", "4e", 0, 0.669, 0.25], ["H", "4e", 0, 0.1035, 0.25], ["H", "8f", 0.1122, 0.2279, 0.638], ["H", "8f", 0.1651, 0.4491, 0.9091]]}}, "values": {"formation_energy_eV_per_atom": -0.257, "energy_above_hull_meV_per_atom": 16, "cohesive_energy_eV_per_atom": 2.6, "band_gap_eV": 4.36, "gap_is_direct": false, "least_direct_gap_eV": 4.94, "density_g_per_cm3": 1.04, "volume_Å3_per_atom": 9.08, "magnetic_order": "none", "dimensions_of_bonding": 3, "is_polar": false, "nearest_neighbours_Å": {"Be–H": 1.44, "Li–H": 1.79, "Mg–H": 1.82}, "neighbours": {"Li": "7 H (3 at 1.79 to 1.97 and 4 at 2.37 to 2.45 Å)", "Mg": "6 H (2 at 1.82, 2 at 1.95 and 2 at 1.97 Å) [MgH₆ octahedron, angles 84 to 96°]", "Be": "4 H at 1.44 Å [BeH₄ tetrahedron, angles 102 to 113°]", "H1": "1 Li at 1.79 Å and 2 Mg at 1.82 Å", "H2": "1 Be at 1.44 Å, 1 Mg at 1.95 Å and 2 Li at 2.37 and 2.45 Å", "H3": "1 Be at 1.44 Å, 1 Mg at 1.97 Å and 1 Li at 1.97 Å"}, "shortest_distances_of_other_pairs_Å": {"Li–Be": 2.52, "Mg–Be": 3.04, "Li–Mg": 3.05, "Mg–Mg": 3.29, "Be–Be": 3.72, "Li–Li": 3.73}, "lowest_mixture_of_other_formulas": [{"formula": "Li2BeH4", "space_group": "P2_1/c", "share_of_atoms": 0.438, "formation_energy_eV_per_atom": -0.357, "structure_is_from": "the Materials Project"}, {"formula": "MgBeH4", "space_group": "Pnma", "share_of_atoms": 0.375, "formation_energy_eV_per_atom": -0.179, "structure_is_from": "our own calculations"}, {"formula": "MgH2", "space_group": "P4_2/mnm", "share_of_atoms": 0.188, "formation_energy_eV_per_atom": -0.265, "structure_is_from": "the Materials Project"}], "energy_above_that_mixture_meV_per_atom": 16}, "notes_on_the_results": {"notes": ["Through its 7 H, Li shares edges with 2 Li, 4 Mg and 1 Be, and corners with 4 Be. Through its 6 H, Mg shares edges with 4 Li, and corners with 2 Mg (Mg–H–Mg 130°) and 4 Be. Through its 4 H, Be shares an edge with 1 Li, and corners with 4 Li and 4 Mg.", "No moments survive from a start with parallel spins.", "The band gap is indirect, from a point near k = (0.52, 0, −0.27) to Γ. The least direct gap lies at Γ. Here k is in the reciprocal axes of the conventional cell."]}, "run_times": {"relaxation_and_ground_state": ["The learned potential PET-MAD, first guess at the structure, which DFT may not use (16 atoms): 13 s on 4 vCPUs (Intel Xeon).", "r²SCAN single point (16 atoms, 84 k-points, spin-polarised): 8 s on 4 vCPUs (Intel Xeon).", "r²SCAN single point (16 atoms, 288 k-points): 6 s on 16 vCPUs (Intel Xeon).", "r²SCAN relaxation (16 atoms, 84 k-points, 6 steps): 9 s on 16 vCPUs (Intel Xeon).", "r²SCAN single point with band energies (16 atoms, 84 k-points, bands at 115 k-points): 4 s on 16 vCPUs (Intel Xeon).", "r²SCAN single point with band energies, 2 runs (16 atoms, 84 k-points): 6 s (bands at 10 k-points) and 7 s (bands at 24 k-points) on 4 vCPUs (Intel Xeon).", "Together these used 7.3 vCPU-minutes."]}}